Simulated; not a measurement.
{"material": "amorphous SiO₂/largely crystalline HfO₂ with an oxide layer of 75% Sm and 25% Ta", "family": "dipole layers between amorphous silica and largely crystalline hafnia", "design": {"dopant": "Sm", "codopant": "Ta", "share": 25}, "added_cations_1e14_per_cm2": {"Sm": 5.44, "Ta": 1.81}, "method": "Learned potentials made this structure. NEP89 quenched the two films, and PET-MAD relaxed them, and then, with every mass set to 25 u, melted the middle of the stack at 5000 K, held it at 3200 K for 4.5 ps, cooled it to 1400 K in 9 ps and then to 100 K, and relaxed it. r²SCAN in our DFT code at 500 eV (PAW, Γ point, dipole correction) then relaxed it for up to 12 steps, towards 0.12 eV/Å. Atoms tagged 0 stayed where the potentials put them, and those tagged 2 moved as one body. The undoped stacks' and crystalline oxides' values were calculated beforehand in our DFT code, with the same PAW files. A threshold shift is the vacuum step of a blank, which is the same stack with a layer of HfO₂, less this stack's. The learned potential is poor for open 4f shells, so it melted Y in place of Sm, and only the DFT relaxation tells the two apart. There Sm is trivalent, with its 4f electrons held in the core, so their levels are left out of the gap.", "check_against_measurements": "This method missed its check: for six elements, differences between mean shifts were 0.32 V off, where 0.25 was allowed and predicting no change gives 0.44. That supports a large change's direction, and not its size. The other quantities are unchecked. No measured shift was compared for Sm.", "limits": "There is no silicon channel, gate metal or fixed charge, and the layer was put at the interface by hand. The potentials have no explicit long-range electrostatics. PET-MAD's energies favour large dipoles more than r²SCAN's do, so it probably exaggerates differences between layers. The slab's free faces can set its gap. The melt's height is fixed by an assumed volume for each oxide, which the added thickness mostly repeats.", "note": "This is one small glass. Its step scatters from glass to glass by 0.6 to 1.2 V, depending on the layer, so only the mean of many is a prediction. A state's shares are as our DFT code divides it among the atoms, and another division would give other shares.", "caution": "Some of these results are doubtful; see the notes after them.", "zero_of_the_shifts": "The blank only adds HfO₂ to HfO₂, which should shift nothing, yet its vacuum step lies 0.26 ± 0.05 V from that of the stack with no layer, for an unknown cause. So the zero of these shifts is unsure by about that much, and those from the blank were mostly more negative than the measured ones.", "threshold_shift_of_all_cells_V": {"mean": -0.351, "standard_error": 0.07, "cells": 128, "mean_from_the_stack_with_no_layer": -0.087}, "r2SCAN": {"vacuum_step_hafnia_less_silica_eV": -0.073, "slab_gap_eV": 3.432, "highest_filled_state_shares": {"O": 0.95, "Si": 0.0, "Hf": 0.05, "Sm": 0.0, "Ta": 0.0}, "lowest_empty_state_shares": {"O": 0.4, "Si": 0.01, "Hf": 0.13, "Sm": 0.06, "Ta": 0.41}, "threshold_shift_V": -1.768, "largest_force_left_eV_per_angstrom": 0.111, "dopants": {"Sm": {"effective_coordination_number": 5.16, "oxygen_bond_angstrom": 2.318, "share_of_its_oxygens_on_Si": 0.55, "share_of_its_oxygens_on_Hf": 0.45}, "Ta": {"effective_coordination_number": 4.89, "oxygen_bond_angstrom": 1.928, "share_of_its_oxygens_on_Si": 0.3, "share_of_its_oxygens_on_Hf": 0.7}}, "Si_O_Si_bridges": 41, "oxygens_on_one_Si": 14, "O_O_bonds": 0}, "structure_from_the_learned_potentials": {"cell_angstrom": [10.5, 10.5, 30.0], "elements": "O Si O Si O O Si Si O Si O Si O O O O Si O O O O Si Si O O O Si O O O O O Si O O O O Si O O O O Si O O Si Si Si O O O Si O O Si O O O O O O Si Si O O O O O Si Si Si Si O Hf O O Hf O O O Hf Hf O O O Hf O Hf O Hf O O Hf O O O O Hf O O O O O Hf Hf O O Hf Hf O O Hf Hf O Hf O O Hf O O O O O O O O Hf O Hf O Hf O O O O O O Hf O O O Hf Hf Hf Sm O O Ta O O Sm O Sm Sm Sm O O O O O Sm O O O Ta O", "tags": "0011100001111100010101111001100101010111011010111111001101100000000000111122222221121211112122221211111121212222222221211112222111221212111121111111111111111111111111", "positions_angstrom": [[10.264, 2.8, 5.731], [2.263, 7.018, 7.275], [7.143, 1.289, 15.394], [6.986, 9.759, 11.983], [4.171, 7.077, 11.246], [3.798, 2.827, 8.52], [10.419, 5.594, 7.771], [8.931, 3.667, 6.24], [3.517, 6.931, 6.272], [5.468, 6.127, 11.488], [4.559, 2.804, 10.972], [3.234, 2.71, 10.028], [0.194, 3.256, 12.326], [6.527, 8.751, 10.713], [2.628, 7.058, 8.856], [5.298, 7.05, 8.096], [6.586, 6.3, 8.688], [8.386, 9.345, 12.66], [7.691, 7.498, 8.753], [9.13, 7.434, 10.859], [1.378, 5.684, 7.092], [2.619, 0.392, 16.904], [4.502, 3.31, 12.504], [9.152, 2.559, 10.264], [0.749, 10.304, 11.368], [4.754, 1.205, 6.579], [3.985, 2.627, 6.916], [7.104, 0.51, 10.873], [8.758, 3.697, 15.319], [5.816, 10.239, 8.549], [1.142, 0.468, 6.361], [2.949, 3.115, 13.032], [9.658, 3.0, 8.801], [4.788, 4.975, 12.492], [2.437, 2.69, 6.367], [1.509, 5.208, 13.249], [10.167, 6.987, 8.547], [8.42, 6.371, 11.912], [1.522, 7.318, 11.295], [5.522, 2.518, 13.419], [7.506, 3.908, 5.453], [3.024, 9.256, 10.395], [7.01, 9.911, 9.628], [3.308, 9.922, 7.671], [8.175, 2.73, 12.816], [5.055, 7.336, 6.509], [1.801, 10.345, 10.183], [9.09, 7.957, 9.303], [6.148, 5.637, 10.108], [8.72, 4.862, 11.455], [8.645, 9.561, 9.23], [1.053, 8.664, 15.258], [1.452, 8.335, 6.767], [1.031, 9.946, 8.768], [2.797, 7.63, 10.402], [2.512, 1.292, 10.134], [5.306, 8.948, 6.285], [2.367, 2.001, 16.658], [6.176, 4.379, 15.165], [5.923, 6.235, 5.643], [10.247, 4.506, 8.953], [1.723, 9.815, 7.346], [6.281, 4.722, 6.215], [6.855, 5.044, 7.704], [4.933, 3.802, 6.287], [8.547, 2.899, 7.622], [9.44, 5.187, 6.549], [0.447, 2.175, 8.216], [0.943, 2.064, 6.646], [4.836, 10.209, 7.244], [1.694, 3.901, 12.274], [9.179, 3.306, 11.702], [9.71, 5.744, 18.256], [6.713, 1.157, 17.43], [0.733, 6.259, 24.483], [0.728, 8.701, 24.545], [9.483, 2.313, 24.122], [2.479, 6.308, 22.525], [4.229, 6.258, 24.482], [2.48, 1.061, 22.541], [2.479, 7.554, 24.114], [9.198, 3.835, 17.475], [7.472, 4.81, 17.58], [9.479, 9.033, 22.732], [6.818, 1.495, 19.583], [5.982, 2.313, 24.122], [2.737, 7.838, 18.084], [5.962, 10.155, 20.268], [4.47, 7.771, 15.153], [0.954, 7.13, 18.129], [5.977, 6.312, 22.524], [2.593, 0.136, 18.472], [0.732, 4.896, 23.006], [2.48, 3.779, 22.725], [7.731, 8.701, 24.547], [0.73, 3.458, 24.541], [7.914, 10.002, 20.884], [9.48, 7.557, 24.115], [9.44, 3.54, 19.554], [0.559, 4.122, 16.453], [8.084, 7.297, 19.778], [3.459, 4.841, 15.853], [1.734, 5.195, 18.432], [9.499, 5.616, 20.318], [4.23, 10.147, 23.023], [0.767, 10.018, 20.919], [9.483, 6.309, 22.528], [8.736, 1.695, 19.993], [7.731, 10.149, 23.025], [5.982, 3.783, 22.727], [7.732, 1.016, 24.5], [2.481, 2.311, 24.123], [0.73, 10.148, 23.023], [9.484, 3.779, 22.723], [7.734, 4.895, 23.004], [0.734, 1.014, 24.499], [4.228, 8.699, 24.543], [9.6, 9.001, 19.976], [4.232, 1.013, 24.498], [0.313, 7.343, 20.066], [4.375, 5.154, 20.802], [2.172, 2.56, 20.01], [0.792, 4.889, 20.941], [5.981, 9.037, 22.735], [7.734, 3.458, 24.537], [5.981, 1.065, 22.541], [5.98, 7.555, 24.114], [5.488, 8.208, 20.067], [8.026, 7.008, 17.64], [9.712, 8.355, 17.977], [4.23, 4.895, 23.006], [2.479, 9.034, 22.732], [7.013, 8.434, 16.639], [9.481, 1.06, 22.542], [10.111, 8.966, 14.634], [7.728, 6.26, 24.478], [2.078, 8.539, 13.941], [2.591, 4.447, 20.146], [7.609, 5.068, 20.894], [4.121, 10.489, 20.908], [4.23, 3.456, 24.539], [5.523, 4.562, 17.05], [2.318, 0.643, 20.356], [6.04, 6.353, 20.364], [7.994, 8.332, 14.668], [5.562, 2.624, 17.202], [5.718, 10.142, 18.298], [2.396, 3.873, 17.044], [4.016, 10.428, 16.199], [8.504, 1.997, 17.751], [4.088, 9.635, 14.218], [1.131, 7.11, 15.851], [10.158, 5.366, 14.756], [4.754, 8.315, 17.511], [0.098, 8.61, 12.382], [3.808, 4.009, 18.324], [8.746, 6.601, 15.811], [6.827, 6.614, 12.314], [9.725, 0.32, 19.156], [2.218, 3.865, 10.697], [3.172, 6.357, 14.23], [5.722, 6.35, 18.207], [5.939, 9.727, 13.206], [9.24, 6.725, 13.245], [7.18, 2.896, 14.472], [1.5, 9.931, 16.163]]}, "structure_after_r2SCAN": {"cell_angstrom": [10.5, 10.5, 30.0], "elements": "O Si O Si O O Si Si O Si O Si O O O O Si O O O O Si Si O O O Si O O O O O Si O O O O Si O O O O Si O O Si Si Si O O O Si O O Si O O O O O O Si Si O O O O O Si Si Si Si O Hf O O Hf O O O Hf Hf O O O Hf O Hf O Hf O O Hf O O O O Hf O O O O O Hf Hf O O Hf Hf O O Hf Hf O Hf O O Hf O O O O O O O O Hf O Hf O Hf O O O O O O Hf O O O Hf Hf Hf Sm O O Ta O O Sm O Sm Sm Sm O O O O O Sm O O O Ta O", "tags": "0011100001111100010101111001100101010111011010111111001101100000000000111122222221121211112122221211111121212222222221211112222111221212111121111111111111111111111111", "positions_angstrom": [[10.264, 2.8, 5.731], [2.263, 7.018, 7.275], [7.292, 1.089, 15.396], [7.057, 9.795, 11.978], [4.181, 7.005, 11.22], [3.798, 2.827, 8.52], [10.419, 5.594, 7.771], [8.931, 3.667, 6.24], [3.517, 6.931, 6.272], [5.486, 6.074, 11.471], [4.621, 2.742, 10.98], [3.294, 2.671, 10.036], [0.229, 3.323, 12.347], [6.579, 8.77, 10.72], [2.628, 7.058, 8.856], [5.298, 7.05, 8.096], [6.586, 6.3, 8.688], [8.451, 9.394, 12.673], [7.691, 7.498, 8.753], [9.124, 7.429, 10.857], [1.378, 5.684, 7.092], [2.952, 0.288, 17.007], [4.572, 3.234, 12.523], [9.191, 2.564, 10.276], [0.791, 10.368, 11.36], [4.754, 1.205, 6.579], [3.985, 2.627, 6.916], [7.158, 0.531, 10.844], [8.908, 3.464, 15.358], [5.816, 10.239, 8.549], [1.142, 0.468, 6.361], [2.998, 3.056, 13.008], [9.658, 3.0, 8.801], [4.863, 4.901, 12.48], [2.437, 2.69, 6.367], [1.66, 5.223, 13.175], [10.167, 6.987, 8.547], [8.423, 6.376, 11.921], [1.513, 7.257, 11.232], [5.566, 2.443, 13.472], [7.506, 3.908, 5.453], [3.028, 9.215, 10.392], [7.031, 9.921, 9.622], [3.308, 9.922, 7.671], [8.229, 2.711, 12.832], [5.055, 7.336, 6.509], [1.835, 10.33, 10.173], [9.088, 7.956, 9.304], [6.159, 5.6, 10.085], [8.718, 4.86, 11.466], [8.654, 9.56, 9.192], [1.277, 8.559, 15.286], [1.452, 8.335, 6.767], [1.031, 9.946, 8.768], [2.812, 7.593, 10.401], [2.601, 1.243, 10.102], [5.306, 8.948, 6.285], [2.58, 1.864, 16.784], [6.363, 4.265, 15.212], [5.923, 6.235, 5.643], [10.247, 4.506, 8.953], [1.723, 9.815, 7.346], [6.281, 4.722, 6.215], [6.855, 5.044, 7.704], [4.933, 3.802, 6.287], [8.547, 2.899, 7.622], [9.44, 5.187, 6.549], [0.447, 2.175, 8.216], [0.943, 2.064, 6.646], [4.836, 10.209, 7.244], [1.772, 3.895, 12.25], [9.21, 3.316, 11.713], [9.953, 5.533, 18.282], [6.955, 0.96, 17.478], [1.084, 6.031, 24.542], [1.078, 8.473, 24.604], [9.833, 2.085, 24.181], [2.829, 6.08, 22.583], [4.579, 6.03, 24.54], [2.83, 0.833, 22.599], [2.829, 7.326, 24.172], [9.442, 3.624, 17.497], [7.742, 4.62, 17.605], [9.83, 8.805, 22.79], [7.156, 1.32, 19.651], [6.332, 2.085, 24.181], [2.966, 7.548, 18.119], [6.306, 10.019, 20.387], [4.739, 7.815, 15.186], [1.187, 6.88, 18.159], [6.327, 6.084, 22.582], [2.898, -0.122, 18.536], [1.083, 4.667, 23.065], [2.83, 3.551, 22.784], [8.081, 8.473, 24.605], [1.081, 3.229, 24.6], [8.29, 9.827, 20.925], [9.83, 7.329, 24.174], [9.77, 3.322, 19.555], [0.793, 4.01, 16.441], [8.411, 7.087, 19.862], [3.686, 4.712, 15.921], [1.939, 4.934, 18.533], [9.835, 5.376, 20.371], [4.58, 9.919, 23.081], [1.109, 9.786, 20.977], [9.833, 6.081, 22.586], [9.086, 1.47, 19.986], [8.082, 9.921, 23.084], [6.332, 3.555, 22.786], [8.082, 0.787, 24.558], [2.831, 2.082, 24.182], [1.08, 9.919, 23.082], [9.834, 3.551, 22.782], [8.084, 4.667, 23.063], [1.084, 0.786, 24.558], [4.579, 8.471, 24.602], [9.944, 8.801, 20.035], [4.582, 0.785, 24.557], [0.627, 7.109, 20.101], [4.718, 4.946, 20.858], [2.559, 2.329, 20.076], [1.121, 4.649, 21.002], [6.332, 8.809, 22.794], [8.084, 3.23, 24.596], [6.331, 0.837, 22.599], [6.33, 7.327, 24.172], [5.872, 8.042, 20.132], [8.296, 6.834, 17.735], [10.022, 8.155, 18.031], [4.58, 4.667, 23.065], [2.83, 8.806, 22.79], [7.319, 8.391, 16.877], [9.832, 0.832, 22.6], [10.306, 8.925, 14.766], [8.079, 6.032, 24.536], [2.221, 8.422, 13.913], [2.928, 4.224, 20.225], [7.947, 4.85, 20.947], [4.439, 10.24, 20.979], [4.58, 3.228, 24.598], [5.766, 4.42, 17.138], [2.658, 0.413, 20.434], [6.383, 6.168, 20.45], [8.082, 8.336, 14.775], [5.898, 2.5, 17.285], [5.918, 10.074, 18.462], [2.613, 3.75, 17.11], [4.407, 10.486, 16.347], [8.779, 1.764, 17.77], [4.164, 9.742, 14.295], [1.371, 7.007, 15.86], [10.278, 5.207, 14.696], [5.008, 8.21, 17.666], [0.183, 8.611, 12.431], [4.08, 3.891, 18.363], [8.912, 6.501, 15.851], [6.824, 6.604, 12.289], [10.108, 0.101, 19.174], [2.271, 3.821, 10.676], [3.388, 6.307, 14.31], [6.044, 6.177, 18.288], [5.991, 9.783, 13.164], [9.227, 6.717, 13.26], [7.289, 2.743, 14.534], [1.964, 9.808, 16.09]]}, "notes_on_the_results": {"known_limit": "Where our DFT code holds a lanthanide's 4f shell in the core, it uses pslibrary's PAW files with an added f projector. That projector was set by agreement with VASP, so a repeat in VASP isn't wholly independent. "}, "run_times": ["melt and quench of 2 cells with the learned potential PET-MAD, 64 runs (166 atoms): 3,091 to 5,809 s each on 4 vCPUs (AMD EPYC, Intel Xeon).", "r²SCAN relaxation in our DFT code, 128 runs (166 atoms): 147 to 1,119 s each on 16 vCPUs (AMD EPYC, Intel Xeon).", "HSE06 single point in our DFT code, 4 runs (166 atoms): 480 to 665 s each on 16 vCPUs (AMD EPYC)."]}